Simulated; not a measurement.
{"formula": "CaPdBN", "space_group": "P4/nmm", "property": "surface energy and work function", "of": {"face": "(1 0 0)", "termination": "CaPdBN, with CaPdBN at 1.88 Å beneath it as cut"}, "method": {"name": "r²SCAN on a slab", "program": "dft", "known_error": "In our r²SCAN tests, work functions were 0.2 eV too low on average and up to 0.7 (37 faces of 16 crystals), and five elements' mean surface energies within 21% of measurement; compounds' are untested."}, "notes": ["The surface stress is rough: in our test on one face of a metal, it went from 0.8 to 1.9 N/m with the mesh and the thickness.", "The cut breaks 14.0 Ca–N (2.66 Å), 7.0 Pd–B (2.27 Å) and 7.0 Pd–Pd (2.66 Å) bonds per nm², for the two new faces together.", "The slab is bare and stoichiometric. A learned potential (PET-OMat) chose its cut and starting positions, from which r²SCAN relaxed it. A reconstruction may have been missed, and no other thickness was tried."], "caution": "The crystal's structure or ground state is in some doubt; see the notes after the results.", "structure": {"origin_choice": 2, "cell": {"a": 3.76, "c": 7.617}, "sites": [["Ca", "2c", 0.25, 0.25, 0.3414], ["Pd", "2a", 0.75, 0.25, 0], ["B", "2c", 0.25, 0.25, 0.8323], ["N", "2c", 0.25, 0.25, 0.6538]], "relaxed_in": "r²SCAN", "starting_structure": "a calculated one from the Materials Cloud three-dimensional crystals database, as copied in the data set Massive Atomic Diversity", "slab": {"atoms": 24, "thickness_A": 11.3, "surface_cell": {"a": 3.76, "b": 7.62, "gamma": 90.0}}}, "values": {"surface_energy_J_per_m2": 1.33, "work_function_eV": 3.23, "tensile_surface_stress_averaged_over_directions_N_per_m": 1.0, "outer_atoms_move_out_from_slab_middle_A": {"Ca": -0.23, "Pd": 0.04, "B": -0.02, "N": -0.28}}, "ground_state": {"method": "r²SCAN", "program": "dft", "energy_above_hull_meV_per_atom": 11, "magnetic_order": "none"}, "notes_on_the_results": {"notes": ["The remaining notes are on the crystal's structure and ground state.", "The ground state's bands, in r²SCAN, touch or overlap only slightly, and that functional can close a real gap."]}, "run_times": {"this_property": ["The learned potential PET-OMat, first guess at the structure, which DFT may not use (8 atoms): 8 s on 4 vCPUs (AMD EPYC).", "The learned potential PET-OMat, screening and relaxations of candidate slabs, 3 runs (at most 112 atoms): from 32 s (1 face) to 3.6 min (13 faces) on 16 vCPUs (AMD EPYC), summing to 5.1 min.", "r²SCAN relaxation in a fixed cell, 3 runs (cell with vacuum): from 9 s (16 atoms, 100 k-points, 4 steps) to 71 s (32 atoms, 50 k-points, 5 steps) on 16 vCPUs (Intel Xeon), summing to 1.9 min.", "r²SCAN single point, 4 runs: from 22 s (8 atoms, 2,025 k-points) to 72 s (8 atoms, 2,100 k-points) on 4 vCPUs (Intel Xeon), summing to 3.0 min.", "r²SCAN single point, 2 runs (cell with vacuum): 59 s (24 atoms, 120 k-points) and 68 s (32 atoms, 105 k-points) on 16 vCPUs (Intel Xeon).", "r²SCAN single point with band energies (16 atoms, 225 k-points, bands at 23 k-points, cell with vacuum): 19 s on 16 vCPUs (Intel Xeon).", "Together these used 2.7 vCPU-hours.", "These runs were for 3 cuts of its faces together."]}}